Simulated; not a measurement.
{"formula": "Ca3Pd4Bi2As2", "space_group": "P-3m1", "property": "orbital make-up of the electronic states", "method": {"name": "r²SCAN, with Löwdin's projections of the states", "program": "our DFT code", "known_error": "In our tests on 61 crystals, our DFT code and VASP agreed within 0.05 eV on a centre and 1 point on a share nine times in ten, but another choice of orbitals often changes a share by 10 to 60% of itself, and typically moves a centre by 0.1 eV, or by 0.3 for an early metal's d and 0.7 for a metal's p."}, "notes": ["Our DFT code projects the states on free atoms' orbitals, made orthogonal by Löwdin's method, and our own script averages over energy, so counts and shares are approximate.", "A shell's centre is the mean energy of the middle 80% of its filled states, over all its element's atoms, and its marks are the means around their 10% and 90% points. Its count includes its share of the bonds, so a formally empty shell has one too.", "Energies are from the Fermi level, and states are counted down to −12 eV, or −17 for Bi 6s, Bi 6p, As 4s and As 4p. A shell may have gaps between its marks, so its centre is a mean and needn't be a level. Weight in a distant band can pull a mark far out, and the centre too.", "Densities of states are of both spins, and are converged to about 5%, except beside narrow peaks and in dips. Those at the Fermi level are averaged over about 0.1 eV, so beside a steep edge they take in its tail.", "The rest of the states lies in shells that aren't named, such as most elements' outer s, or in no orbital, as between the atoms. Most metals' empty p shells aren't projected on, so their neighbours' counts and shares take in part of that weight.", "The empty d shell of Ca is projected on for the shares, and not for the counts.", "The d shell of Ca is wide enough to take in part of the neighbours' states, so its weight at the Fermi level can be too high.", "These states are calculated without spin–orbit coupling, which would split Bi 6p."], "values": {"filled_shells": {"Pd 4d": {"electrons_per_atom": 9.5, "centre_eV": -2.94, "lower_mark_eV": -4.3, "upper_mark_eV": -1.5}, "Bi 6s": {"electrons_per_atom": 1.8, "centre_eV": -11.27, "lower_mark_eV": -12.6, "upper_mark_eV": -5.5}, "Bi 6p": {"electrons_per_atom": 3.3, "centre_eV": -3.25, "lower_mark_eV": -5.4, "upper_mark_eV": -0.6}, "As 4s": {"electrons_per_atom": 1.7, "centre_eV": -11.02, "lower_mark_eV": -11.3, "upper_mark_eV": -7.4}, "As 4p": {"electrons_per_atom": 4.3, "centre_eV": -2.92, "lower_mark_eV": -4.6, "upper_mark_eV": -0.7}}, "states_at_the_fermi_level_per_eV_per_atom": 0.26, "mean_states_per_eV_per_atom_in_ranges_from_the_fermi_level": {"−1.5 to 0 eV": 0.56, "−0.3 to 0 eV": 0.27, "0 to 0.3 eV": 0.26, "0 to 1.5 eV": 0.34}, "shares_at_the_fermi_level_percent": {"Bi 6p": 38, "Pd 4d": 21, "Ca 3d": 16, "As 4p": 16, "Bi 6s": 1, "As 4s": 1, "the rest": 8}, "states_at_the_fermi_level_per_eV_per_atom_of_its_element": {"Ca 3d": 0.15, "Pd 4d": 0.15, "Bi 6s": 0.016, "Bi 6p": 0.54, "As 4s": 0.009, "As 4p": 0.22}}, "structure": {"cell": {"a": 4.572, "c": 13.316}, "sites": [["Ca", "1a", 0, 0, 0], ["Ca", "2c", 0, 0, 0.2583], ["Pd", "2d", "1/3", "2/3", 0.1342], ["Pd", "2d", "1/3", "2/3", 0.6373], ["Bi", "2d", "1/3", "2/3", 0.4223], ["As", "2d", "1/3", "2/3", 0.8467]], "relaxed_in": "r²SCAN", "starting_structure": "a calculated one from the Alexandria database"}, "ground_state": {"method": "r²SCAN", "program": "our DFT code", "energy_above_hull_meV_per_atom": 76, "magnetic_order": "none"}, "notes_on_the_results": {"notes": ["Within 1.5 eV of the Fermi level the density of states, per eV and atom and averaged over about 0.1 eV, is highest (0.86) at −0.80 eV. Within 1.5 eV of the Fermi level it is lowest (0.26) at −0.05 eV.", "The remaining notes are on the crystal's structure and ground state.", "Spin–orbit coupling takes the ground state's density of states at the Fermi level from 0.26 to 0.34 per eV per atom."]}, "run_times": {"this_property": ["Our DFT code, r²SCAN single point with density of states, 2 runs (11 atoms, 243 k-points, 1,445-point k-mesh for the density of states): 14 to 24 s each on 16 vCPUs.", "Of these, the runs added for the analysis of the shells (methods run: r²SCAN) used 6.4 vCPU-minutes.", "Of these, the runs added for the analysis of the Fermi level (methods run: r²SCAN) used 3.7 vCPU-minutes.", "A calculation may also rest on runs that weren't added for it."]}}